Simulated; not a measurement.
{"formula": "LaZn3Sb3", "space_group": "P6_3/mmc", "property": "spin–orbit splittings at the band edges", "method": {"name": "r²SCAN with spin–orbit coupling", "program": "dft", "known_error": "In our tests on 11 semiconductors with no atom heavier than tellurium, r²SCAN's split-off energies were typically 5% under the measured ones (in Carrier and Wei, arXiv:cond-mat/0403409), while its gaps are usually too narrow, and its spin splittings have had only one test against measurement (Sakano et al., arXiv:1205.3005)."}, "notes": ["The bands, and so the gap, were made self-consistent with spin–orbit coupling, with no atom moved.", "The remaining notes are on the crystal's structure and ground state.", "With spin–orbit coupling a gap in r²SCAN+rVV10 is usually too narrow, so it needn't be nearer the real one than the gap without."], "caution": "The crystal's structure or ground state is in some doubt; see the notes after the results.", "values": {"r²SCAN_gap_without_the_coupling_eV": 0.14, "r²SCAN_gap_with_the_coupling_eV": 0.0}, "structure": {"cell": {"a": 4.463, "c": 21.882}, "sites": [["La", "2a", 0, 0, 0], ["Zn", "2c", "1/3", "2/3", 0.25], ["Zn", "4f", "1/3", "2/3", 0.6275], ["Sb", "2d", "1/3", "2/3", 0.75], ["Sb", "4f", "1/3", "2/3", 0.0896]], "relaxed_in": "r²SCAN+rVV10", "starting_structure": "a guess, made by putting other elements into another crystal's structure, and relaxing or resizing it with learned potentials"}, "ground_state": {"method": "r²SCAN+rVV10", "program": "dft", "energy_above_hull_meV_per_atom": 39, "magnetic_order": "none"}, "notes_on_the_results": {"notes": ["With the coupling any gap is under 0.05 eV in this functional, so there are no band edges to tell of.", "The remaining notes are on the crystal's structure and ground state.", "Another structure of this formula, one built by analogy with a form of LaZn₃As₃, in space group Pnma, lies 21 meV per atom below the crystal.", "In r²SCAN+rVV10, a gap as narrow as this crystal's is often half the real one, or less.", "Spin–orbit coupling takes the ground state's density of states at the Fermi level from 0.00 to 0.04 per eV per atom."]}, "run_times": {"this_property": ["r²SCAN single point, 2 runs (14 atoms): 14 s (50 k-points) and 33 s (162 k-points) on 4 vCPUs (Intel Xeon).", "r²SCAN single point with band energies (14 atoms, 98 k-points, bands at 53 k-points): 14 s on 16 vCPUs (Intel Xeon).", "r²SCAN single point with band energies (14 atoms, 98 k-points, bands at 8 k-points): 20 s on 4 vCPUs (Intel Xeon).", "r²SCAN+SOC single point with band energies (14 atoms, 72 k-points, with a search for the band edges over many further k-points): 26 s on 16 vCPUs (Intel Xeon).", "Together these used 15 vCPU-minutes."]}}